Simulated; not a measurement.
{"film": "amorphous Ga–Zn oxide (Ga:Zn = 1:5)", "defect": "one H in an oxygen vacancy", "method": "Plane-wave PAW DFT in VASP 6.6.1, with the potentials In_d, Ga_d_GW, Zn, O and H, at 450 eV, in a periodic amorphous cell of about 72 metal atoms, made self-consistent at the one k-point (¼, ¼, ¼). Each run begins with a rough one in PBEsol, which in a charged cell gives a BRMIX warning, as it starts from neutral atoms. Every run is a single point at a structure that r²SCAN relaxed in our DFT code, in a cell that a learned potential had quenched. A defect's structure is a minimum from a search about one site. It needn't be the lowest there, nor its charge the stable one. The cell has one defect for about 100 O, and a uniform background cancels any charge. Its O are matched to the perfect film's by the least movement, which also names any vacant site, and a distance from the defect is from the nearest of that site and its H. r²SCAN and LAK are meta-GGAs, and HSE06 is a screened hybrid. A hyperfine coupling, as ESR or ENDOR sees it, is between the cell's one unpaired electron and a nucleus, with the atoms at rest, scalar relativity and no spin–orbit coupling. It has an isotropic (Fermi contact) part and a dipolar one, and its principal values include both. The core's polarisation is included for O, and left out for the metals. The nuclear g-factors are 5.586 for ¹H, −0.758 for ¹⁷O, 1.231 for ¹¹⁵In, 1.344 for ⁶⁹Ga and 0.350 for ⁶⁷Zn, from PySCF's table. An atom's spin is that within its own sphere, so the atoms' spins add up to less than one, and H's small sphere holds only about 37% of a neutral H atom's. The spread is the share of the atoms over which the spin lies, by the participation ratio of their spins' sizes. The pattern's standard deviation is that in field of all the ESR lines together, resolved splittings included, from the couplings of all the cell's In, Ga and H, taken as those isotopes, over all directions, at a g of 2 and in a much greater field. It isn't one line's width, and where one nucleus gives most of it, ESR may see separate lines. In, Ga and Zn count as bonded to O within 2.65, 2.35 and 2.5 Å, and to H within 2.45, 2.2 and 2.25, and H to O within 1.3.", "film's_making": "The film is modelled by 7 cubic, periodic and stoichiometric cells of 150 atoms, with no surface and no hydrogen of their own. A learned potential cooled each from a melt, at 30 K/ps from 1,900 to 700 K, at no pressure. Most compositions were cooled more slowly, but those like this one then tend to crystallise. 1 more of this film's cells was dropped for beginning to crystallise. r²SCAN relaxed the cells to zero pressure, though a cube keeps a shear stress of about 1 GPa, and aged them: it put a vacancy (neutral, and +2) or a proton at each O, or a hydride beside each metal atom, relaxed, undid that and relaxed again, and kept any form that was over 0.04 eV lower with no O–O or metal–metal bond. A wider search can still find lower ones. A sputtered or ALD film isn't made so, and its structure may differ.", "known_errors": "Such a form is almost never the stable one, and many sites have none. Of about 2,100, 99% lay over the mean of the two neighbouring charges in HSE06, and a neutral H atom by 1.7 to 3.2 eV. In eight small radicals in r²SCAN, each element's largest principal values were on average within 3% of those of PySCF with all electrons. In another, whose spin lies in a p orbital of O, r²SCAN's isotropic part there was 50% too large, and HSE06's 4%. At a Zn with spin in its d shell, the core's term that is left out can exceed the isotropic coupling. In six defects' cells in r²SCAN, four k-points moved the largest isotropic coupling by at most 3%, though in three the gap closed, so a larger cell, which wasn't tried, might not hold the electron so. LAK's and HSE06's values are at r²SCAN's structure, and would differ at their own. No second code has repeated a film.", "lab_check": "Against the largest principal values at ten nuclei, of interstitial Zn in ZnSe, H in CaF₂, muonium in MgO and the radicals ZnH, GaO and InO, HSE06's median miss was 5%, with eight within 30%, which passes our bars of 15% and three quarters. r²SCAN's was 5%, and LAK's 6%. But the only Ga and In among them, in GaO and InO, were 46 and 68% too small in HSE06, 30 and 44% in r²SCAN, and 10 and 12% in LAK. We found no measured coupling of a vacancy, or in a film.", "series": "Hyperfine couplings: single H atoms in oxygen vacancies in amorphous Ga–Zn oxide (Ga:Zn = 1:5)", "cell": {"name": "cell 4, site 141, from a later search", "atoms_with_no_defect": "Ga12 Zn60 O78", "side_Å": 12.46, "film's_density_g/cm³": 5.27}, "charge": "0", "hydrogen_is": "H on metal", "metals_about_the_vacant_site_in_the_perfect_film": "GaZn2", "atoms_within_4_Å_of_the_defect_or_described_below,_by_their_numbers_in_this_cell,_xyz_in_Å": "the vacant site: -0.78 1.37 -0.30; H 149: 0.00 0.00 0.00; Zn 67: -1.63 0.07 -0.24; Zn 60: 0.52 1.25 1.08; Ga 3: -2.10 2.42 -1.16; O 139: 1.33 2.57 -0.22; O 146: -0.26 0.11 2.54; O 86: -1.83 -0.84 -1.92; O 122: -2.57 3.47 0.30; O 90: -3.31 0.37 0.60; O 89: -1.15 3.64 -2.32; Zn 68: 0.39 4.16 -0.85; O 140: -3.27 1.66 -2.32; Zn 64: 1.28 -2.79 -1.04; Zn 47: -0.36 -0.51 -3.22; O 79: -0.56 -3.31 -0.39; O 75: 1.06 -1.73 -2.75; O 116: 1.06 -2.57 2.17; Zn 12: -3.84 2.19 1.32; Ga 5: 0.44 -1.36 3.40; O 147: 0.15 1.25 -3.90; O 145: 1.58 2.21 2.54; Zn 14: -0.72 -3.40 1.53; Zn 71: -2.24 -2.67 -1.52; Ga 11: -0.88 2.75 -3.95; Zn 22: 3.01 2.22 1.10; Zn 56: -1.62 1.00 3.51; O 77: 3.71 0.33 1.30; Ga 4: -4.97 -0.31 0.89; Zn 25: -4.73 2.70 -3.02", "about_this_form": ["In r²SCAN this form's highest filled level lies over the conduction edge or within 0.3 eV of it, so in a larger cell the band may take its electrons."], "electrons": "one more than O²⁻, OH⁻, H⁻ and H₂ need", "spin's_spread": {"r²SCAN": 0.041, "LAK": 0.04, "HSE06": 0.036}, "atom_with_the_most_spin_in_its_sphere": {"r²SCAN": "Ga 3", "LAK": "Ga 3", "HSE06": "Ga 3"}, "nuclei,_which_are_any_H_and_the_atoms_with_the_most_spin_or_contact_density": [{"nucleus": "¹H of atom 149", "neighbours_(and_how_many_O_each_metal_has)": "Zn at 1.65 Å (2 O), Zn at 1.73 Å (3 O); nearest O at 2.56 and 2.79 Å", "spin_in_s,_p_and_d": {"r²SCAN": "0.034 0.000 0.000", "LAK": "0.032 0.000 0.000", "HSE06": "0.032 0.000 0.000"}, "isotropic_coupling_MHz": {"r²SCAN": 134, "LAK": 125, "HSE06": 123}, "principal_values_MHz": {"r²SCAN": [131, 134, 138], "LAK": [121, 124, 129], "HSE06": [119, 122, 127]}}, {"nucleus": "⁶⁹Ga of atom 3", "neighbours": "O at 1.82, 1.86 and 1.93 Å; nearest metal Zn at 2.57 Å", "from_the_defect_Å": 1.89, "in_the_perfect_film": "O at 1.81, 1.81, 1.85 and 1.94 Å; nearest metal Zn at 2.99 Å", "moved_from_there_Å": 0.11, "spin_in_s,_p_and_d": {"r²SCAN": "0.106 0.114 0.013", "LAK": "0.112 0.118 0.011", "HSE06": "0.113 0.121 0.015"}, "isotropic_coupling_MHz": {"r²SCAN": 2057, "LAK": 2174, "HSE06": 2162}, "principal_values_MHz": {"r²SCAN": [1981, 1985, 2206], "LAK": [2092, 2095, 2335], "HSE06": [2082, 2085, 2320]}}, {"nucleus": "⁶⁷Zn of atom 67", "neighbours": "O at 1.90 and 1.92 Å; H at 1.65 Å; nearest metal Ga at 2.57 Å", "from_the_defect_Å": 1.56, "in_the_perfect_film": "O at 1.90, 1.92, 1.98 and 2.34 Å; nearest metal Ga at 2.99 Å", "moved_from_there_Å": 0.5, "spin_in_s,_p_and_d": {"r²SCAN": "0.003 0.042 0.028", "LAK": "0.002 0.043 0.026", "HSE06": "0.005 0.045 0.024"}, "isotropic_coupling_MHz": {"r²SCAN": 9.1, "LAK": 6.5, "HSE06": 16.3}, "principal_values_MHz": {"r²SCAN": [2.7, -4.4, 29.1], "LAK": [-0.7, -7.3, 27.4], "HSE06": [2.9, 9.2, 36.8]}}, {"nucleus": "¹⁷O of atom 122", "neighbours_(and_how_many_O_each_metal_has)": "Ga at 1.86 Å (3 O), Ga at 1.90 Å (4 O), Zn at 2.07 Å (5 O), Zn at 2.46 Å (5 O)", "from_the_defect_Å": 2.83, "in_the_perfect_film": "Ga at 1.85 Å (4 O), Ga at 1.89 Å (4 O), Zn at 2.08 Å (4 O), Zn at 2.35 Å (5 O)", "moved_from_there_Å": 0.09, "spin_in_s,_p_and_d": {"r²SCAN": "0.007 0.063 0.000", "LAK": "0.007 0.067 0.000", "HSE06": "0.008 0.061 0.000"}, "isotropic_coupling_MHz": {"r²SCAN": -65.4, "LAK": -67.3, "HSE06": -66.1}, "principal_values_MHz": {"r²SCAN": [-52.5, -52.7, -91.0], "LAK": [-54.7, -54.7, -92.5], "HSE06": [-53.3, -53.5, -91.4]}}, {"nucleus": "¹⁷O of atom 140", "neighbours_(and_how_many_O_each_metal_has)": "Ga at 1.82 Å (3 O), Zn at 1.92 Å (4 O), Zn at 1.96 Å (4 O)", "from_the_defect_Å": 3.21, "in_the_perfect_film": "Ga at 1.81 Å (4 O), Zn at 1.93 Å (4 O), Zn at 1.96 Å (4 O)", "moved_from_there_Å": 0.19, "spin_in_s,_p_and_d": {"r²SCAN": "0.005 0.064 0.000", "LAK": "0.006 0.065 0.000", "HSE06": "0.006 0.062 0.000"}, "isotropic_coupling_MHz": {"r²SCAN": -48.5, "LAK": -50.8, "HSE06": -49.2}, "principal_values_MHz": {"r²SCAN": [-35.3, -35.6, -74.7], "LAK": [-38.3, -38.6, -75.6], "HSE06": [-35.9, -36.5, -75.3]}}, {"nucleus": "⁶⁷Zn of atom 25", "neighbours": "O at 1.92, 1.94, 1.95 and 1.98 Å; nearest metal Zn at 2.90 Å", "from_the_defect_Å": 4.97, "in_the_perfect_film": "O at 1.93, 1.94, 1.96 and 1.99 Å; nearest metal Zn at 2.88 Å", "moved_from_there_Å": 0.12, "spin_in_s,_p_and_d": {"r²SCAN": "0.004 0.004 0.004", "LAK": "0.003 0.004 0.003", "HSE06": "0.003 0.004 0.002"}, "isotropic_coupling_MHz": {"r²SCAN": 15.8, "LAK": 14.5, "HSE06": 14.3}, "principal_values_MHz": {"r²SCAN": [14.3, 15.2, 18.0], "LAK": [13.1, 13.9, 16.7], "HSE06": [13.1, 13.6, 16.2]}}, {"nucleus": "⁶⁹Ga of atom 4", "neighbours": "O at 1.82, 1.84, 1.87 and 1.90 Å; nearest metal Zn at 2.77 Å", "from_the_defect_Å": 4.67, "in_the_perfect_film": "O at 1.79, 1.84, 1.87 and 1.89 Å; nearest metal Zn at 2.82 Å", "moved_from_there_Å": 0.12, "spin_in_s,_p_and_d": {"r²SCAN": "0.004 0.003 0.001", "LAK": "0.004 0.004 0.001", "HSE06": "0.004 0.003 0.001"}, "isotropic_coupling_MHz": {"r²SCAN": 83.8, "LAK": 78.0, "HSE06": 71.9}, "principal_values_MHz": {"r²SCAN": [81.1, 81.2, 89.2], "LAK": [75.1, 75.3, 83.5], "HSE06": [69.2, 69.3, 77.2]}}], "ESR_pattern's_standard_deviation_mT": {"whole": {"r²SCAN": 82.4, "LAK": 87.1, "HSE06": 86.6}, "without_the_nucleus_that_adds_most": {"r²SCAN": 4.3, "LAK": 3.9, "HSE06": 3.7}}, "run_times": ["r²SCAN single point with spin, and hyperfine couplings, in VASP (150 atoms): 736 s on 16 vCPUs (Intel Xeon).", "LAK single point with spin, and hyperfine couplings, in VASP (150 atoms): 1,138 s on 16 vCPUs (Intel Xeon).", "HSE06 single point with spin, and hyperfine couplings, in VASP (150 atoms): 3,092 s on 32 vCPUs (AMD EPYC)."]}